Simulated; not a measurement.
{"formula": "RbCa2Ta3O10", "space_group": "P4/mmm", "property": "surface energy and band edges", "of": {"face": "(2 0 1)", "terminations": ["TaO (out of TaO2), with O at 0.25 Å beneath it as cut", "O (out of TaO2), with CaO at 0.22 Å beneath it as cut"]}, "method": {"name": "r²SCAN on a slab", "program": "dft"}, "notes": ["The cut shares one plane's atoms unevenly between the two sides, and a face that ends in a whole plane can have very different values.", "The cut breaks 10.1 Ca–O (2.50 to 2.78 Å), 6.7 Rb–O (3.16 Å) and 5.9 Ta–O (1.95 to 2.30 Å) bonds per nm², besides 3.4 Ca–O (2.99 Å) contacts, for the two new faces together.", "The slab's two sides differ, so its energy and stress are their means, and any pair of numbers is in the order of the terminations.", "The slab is bare and stoichiometric. A learned potential (PET-OMat) chose its cut.", "The values leave out spin–orbit coupling.", "The remaining notes are on the crystal's structure and ground state.", "The gap in r²SCAN is typically 20 to 30% too narrow, by our tests."], "caution": "Some of these results are doubtful; see the notes after them.", "structure": {"cell": {"a": 3.902, "c": 15.117}, "sites": [["Rb", "1a", 0, 0, 0], ["Ca", "2g", 0, 0, 0.3501], ["Ta", "1d", 0.5, 0.5, 0.5], ["Ta", "2h", 0.5, 0.5, 0.219], ["O", "2e", 0, 0.5, 0.5], ["O", "2h", 0.5, 0.5, 0.1014], ["O", "2h", 0.5, 0.5, 0.371], ["O", "4i", 0, 0.5, 0.2472]], "relaxed_in": "r²SCAN", "starting_structure": "a measured one from the Crystallography Open Database", "slab": {"atoms": 144, "thickness_A": 17.4, "surface_cell": {"a": 3.9, "b": 30.48, "gamma": 90.0}}}, "values": {"mean_surface_energy_J_per_m2": null, "ionisation_energy_eV": null, "electron_affinity_eV": null}, "ground_state": {"method": "r²SCAN", "program": "dft", "energy_above_hull_meV_per_atom": 38, "magnetic_order": "none"}, "notes_on_the_results": {"notes": ["As cut, the slab has an electric field inside, from a polar cut or from charge that passes between its sides, and it wasn't relaxed. Another termination of this face needn't have one. Such a field tilts a slab's levels, and makes its energy depend on its thickness. So its figures are unreliable, and none is given as a value."], "on_the_method": {"known_error": "None applies, since it gives no value."}}, "run_times": {"this_property": ["The learned potential PET-OMat, first guess at the structure, which DFT may not use (16 atoms): 15 s on 4 vCPUs (AMD EPYC).", "The learned potential PET-OMat, screening and relaxations of candidate slabs, 4 runs (at most 128 atoms): from 3.0 min (1 face) to 17 min (13 faces) on 16 vCPUs, summing to 27 min.", "r²SCAN single point, 21 runs: from 25 s (16 atoms, 1,008 k-points) to 11 min (144 atoms, 28 k-points, cell with vacuum) on 16 vCPUs, summing to 61 min.", "r²SCAN single point, 5 runs: from 14 s (16 atoms, 78 k-points) to 20 s (16 atoms, 160 k-points) on 4 vCPUs, summing to 80 s.", "r²SCAN relaxation in a fixed cell, 9 runs (cell with vacuum): from 36 s (48 atoms, 5 k-points, 9 steps) to 9.4 min (144 atoms, 20 k-points, 6 steps) on 16 vCPUs (AMD EPYC), summing to 32 min.", "r²SCAN single point with band energies, 4 runs (cell with vacuum): from 2.4 min (80 atoms, 16 k-points, bands at 21 k-points) to 12 min (144 atoms, 28 k-points, bands at 15 k-points) on 16 vCPUs, summing to 21 min.", "r²SCAN single point with band energies (16 atoms, 36 k-points, bands at 1 k-point): 8 s on 4 vCPUs (Intel Xeon).", "HSE06 single point with band energies (16 atoms, 36 k-points, bands at 2 k-points): 14 s on 16 vCPUs (AMD EPYC).", "Together these used 38 vCPU-hours.", "These runs were for 6 cuts of its faces together."]}}